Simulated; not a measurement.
{"formula": "YCuAg2", "space_group": "Cmcm", "property": "relaxed structure and formation energy", "method": {"name": "r²SCAN", "program": "dft", "known_error": "On alloys and other crystals with few anions or none in our tests, it missed measured formation enthalpies by 0.05 eV per atom and volumes by 1.5% on average. Its competing phases and elements may have used any of our builds. Put on one zero, their energies agreed within 0.13 meV per atom in nine of ten, but about one magnetic run in fifty ended in another state."}, "notes": ["A learned potential took the relaxation's first steps, and DFT finished it. No distortion of lower symmetry was looked for, except any that an order of spins or orbitals brings, so the crystal may be unstable against one.", "The hull is built from a list of measured and predicted phases of these elements, in the same method. Most of those were relaxed by a learned potential and then loosely by DFT, which in a few left the potential's cell as it was.", "In our tests the cohesive energies of 22 transition metals missed by 0.4 eV per atom on average, and a compound carries its elements' errors in proportion.", "The states at the Fermi level are averaged over about 0.1 eV.", "The formation energy is relative to hcp Y (ferromagnetic in r²SCAN, unlike the real metal; the moments lower that metal by about 40 meV per Y atom), fcc Cu and fcc Ag.", "Our list of phases has no other structure of this formula, so none was compared."], "structure": {"cell": {"a": 4.07, "b": 9.775, "c": 7.593}, "sites": [["Y", "4c", 0, 0.062, 0.25], ["Cu", "4c", 0, 0.771, 0.25], ["Ag", "8f", 0, 0.3585, 0.0564]], "relaxed_in": "r²SCAN", "before_relaxation": {"source": "a calculated one from the Alexandria database", "space_group": "Cmcm", "cell": {"a": 4.073, "b": 9.866, "c": 7.763}, "sites": [["Y", "4c", 0, 0.0621, 0.25], ["Cu", "4c", 0, 0.7705, 0.25], ["Ag", "8f", 0, 0.3591, 0.0556]]}}, "values": {"formation_energy_eV_per_atom": -0.236, "energy_above_hull_meV_per_atom": 31, "cohesive_energy_eV_per_atom": 3.67, "band_gap_eV": 0.0, "states_at_fermi_level_per_eV_per_atom": 0.48, "unenhanced_sommerfeld_coefficient_mJ_per_K2_per_mol_of_atoms": 1.13, "density_g_per_cm3": 8.1, "volume_Å3_per_atom": 18.88, "magnetic_order": "none", "dimensions_of_bonding": 3, "is_polar": false, "nearest_neighbours_Å": {"Cu–Ag": 2.65, "Y–Cu": 2.84}, "neighbours": {"Y": "3 Cu (1 at 2.84 and 2 at 2.88 Å) and 10 Ag (4 at 3.19, 4 at 3.20 and 2 at 3.25 Å)", "Cu": "6 Ag at 2.65 Å and 3 Y (1 at 2.84 and 2 at 2.88 Å)", "Ag": "3 Cu at 2.65 Å, 4 Ag (1 at 2.90, 1 at 2.94 and 2 at 3.06 Å) and 5 Y (2 at 3.19, 2 at 3.20 and 1 at 3.25 Å) [distorted cuboctahedron]"}, "shortest_distances_of_other_pairs_Å": {"Y–Y": 3.99}, "lowest_mixture_of_other_formulas": [{"formula": "YAg2", "space_group": "I4/mmm", "share_of_atoms": 0.448, "formation_energy_eV_per_atom": -0.315, "structure_is_from": "the Materials Project"}, {"formula": "YCu4Ag", "space_group": "F-43m", "share_of_atoms": 0.375, "formation_energy_eV_per_atom": -0.223, "structure_is_by_analogy": true}, {"formula": "Y14Ag51", "space_group": "P-6", "share_of_atoms": 0.177, "formation_energy_eV_per_atom": -0.239, "structure_is_from": "the Materials Project"}], "energy_above_that_mixture_meV_per_atom": 31}, "notes_on_the_results": {"notes": ["No lower state came from starting with parallel or opposed spins."]}, "run_times": {"relaxation_and_ground_state": ["The learned potential PET-MAD, first guess at the structure, which DFT may not use (8 atoms): 13 s on 4 vCPUs (AMD EPYC).", "r²SCAN single point, 8 runs (8 atoms): from 8 s (240 k-points, light settings) to 22 s (240 k-points, spin-polarised, light settings) on 4 vCPUs, summing to 1.9 min.", "r²SCAN single point, 4 runs (16 atoms, spin-polarised, light settings): from 8 s (120 k-points) to 24 s (150 k-points) on 16 vCPUs (AMD EPYC), summing to 64 s.", "r²SCAN relaxation, 2 runs (8 atoms): 8 s (240 k-points, 4 steps) and 13 s (600 k-points, 5 steps) on 16 vCPUs (AMD EPYC).", "r²SCAN single point with band energies (8 atoms, 288 k-points, bands at 270 k-points): 12 s on 16 vCPUs (AMD EPYC).", "Together these used 34 vCPU-minutes."]}}